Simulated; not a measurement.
{"molecule": "HfCl(OMe)3", "what": "How chlorotrimethoxohafnium ionises, takes up an electron and breaks into ions, in the gas", "formula": "C3H9ClHfO3", "ligands": {"OMe": "methoxo"}, "about": "Each species is calculated as one molecule in vacuum, in its lowest form found. Molecules are chosen to fill series, and some have never been made.", "series": ["The ions of MCl(OMe)3, in the gas", "The ions of Hf(OMe)3X, in the gas", "The ions of HfClX3, in the gas", "The ions of HfCl₄₋ₙ(OMe)ₙ, in the gas", "The ions of HfCl(OMe)ₙ, in the gas", "Ions by the loss of Cl from MCl(OMe)3, in the gas", "Ions by the loss of X from Hf(OMe)3X, in the gas", "Ions by the loss of Cl from HfClX3, in the gas", "Ions by the loss of Cl from HfCl₄₋ₙ(OMe)ₙ, in the gas", "Ions by the loss of Cl from HfCl(OMe)ₙ, in the gas", "Ions by the loss of OMe from MCl(OMe)3, in the gas", "Ions by the loss of OMe from Hf(OMe)3X, in the gas", "Ions by the loss of X from HfClX3, in the gas", "Ions by the loss of OMe from HfCl₄₋ₙ(OMe)ₙ, in the gas", "Ions by the loss of OMe from HfCl(OMe)ₙ, in the gas"], "method": {"program": "PySCF 2.15.1, with density fitting. Our own code converges most of its orbitals, by direct minimisation, moves the atoms, and does some of its sums in a faster order.", "structures": "Relaxed in ωB97X-D3(BJ) and def2-TZVP (def2-SVP on C and H past 12 atoms), with core potentials beyond Kr, and with diffuse s and p functions for an anion. Differences of its forces gave the harmonic vibrations. Hirshfeld's charges and spins rest on spherical, spin-restricted Hartree–Fock atoms in their ground configurations, with fractional fillings.", "search": "A neutral's shapes, conformers and spins were searched with the learned potential OrbMol-v2, and then with DFT. Each ion was relaxed in its likely spins, first in def2-SVP, from the neutral's structure, from forms that the potential proposed and, with up to 8 atoms, from stretched and bent ones. It's the lowest form that any start reached, even if its bonds changed. Other isomers weren't searched for, and may lie lower.", "energies": "Differences of single points on those structures, with all electrons and scalar relativity (X2C), in x2c-TZVPPall with diffuse s, p and d functions (on H, x2c-TZVPall with a diffuse s). Each electronic state is the lowest found in ωB97X-D3(BJ), and the other methods start from it. Open shells are unrestricted, and so is a singlet where that was found to lower it. The main method is ωB97M-V, whose VV10 term is added after convergence, and B2GP-PLYP is a double hybrid. Each species has the spin that is lowest in ωB97M-V, unless all three other functionals put another lower. PBE0, and r²SCAN more so, tend to spread a hole or an extra electron too widely, which makes such ions too stable. An anion counts only if it holds its electron, in ωB97M-V and at its own structure, since the energy of one that doesn't depends on the basis.", "shared_terms": "Every method's value includes the same spin–orbit shift, from two-component X2C with Boettger's screening, in a split-valence basis, with 30% exact and 70% non-collinear Slater exchange, whose spin part is scaled where a transition metal's spin would otherwise change. In tests that scaling itself lowered a state by up to 0.14 eV (2% of an ionisation energy), and which states had it isn't recorded. The shift can also miss much of a degenerate level's lowering, which matters most in small radicals of heavy metals. Adiabatic values and thresholds are for 0 K, with the same unscaled zero-point energies. Vertical ones have none. An affinity is positive where the anion lies below the neutral.", "neutrals_whose_search_was_refined_in_PBE0-D3(BJ)_in_dft": ["HfCl(OMe)3", "Hf(OMe)3", "HfCl(OMe)2", "OCH3"]}, "checks_against_measurements": ["On 24 measured vertical ionisation energies of transition metals' compounds (d⁰ and d¹⁰ halides and oxides, metallocenes and two carbonyls), ωB97M-V is off by a mean of 0.22 eV (2.3%), which passes the limit of 5% that was set beforehand, as do its trends. It had no case like this one, so this counts as unchecked.", "On 23 measured adiabatic ionisation energies of transition metals' compounds (small oxides, carbonyls, Cp compounds and three monofluorides), ωB97M-V is off by a mean of 0.22 eV (2.9%), which passes the limit of 5% that was set beforehand, as do its trends. It had no case like this one, so this counts as unchecked.", "On 36 measured adiabatic electron affinities of transition metals' compounds (mostly oxides and carbonyls, with only two halides), ωB97M-V is off by a mean of 0.20 eV (9.8%), which passes the limit of 12% that was set beforehand, as do its trends. It had no case like this one, so this counts as unchecked.", "On 14 measured vertical detachment energies (two thirds of them of metal halides' closed-shell anions), ωB97M-V is off by a mean of 0.13 eV (2.7%), but that is too few to judge. It gave no value for 1 more. Its mean signed error is -2.0%, and its largest is 0.22 eV. Its differences between related molecules are 17% off, and 5 of the 5 that are clearly not zero have the right sign. The other methods' mean errors are PBE0-D3(BJ) 11.1% on 14, r²SCAN-D4 15.0% on 14, B2GP-PLYP-D3(BJ) 5.4% on 14, CCSD(T) 1.2% on 14.", "On 16 measured thresholds of dissociative ionisation (of halomethanes, three hydrides and three carbonyls), ωB97M-V is off by a mean of 0.25 eV (2.1%), which passes the limit of 3% that was set beforehand, as do its trends. It had no case like this one, so this counts as unchecked.", "Vertical affinities and the other thresholds have no check of their own."], "check_of_the_search": "120 of these molecules, of up to 25 atoms, were drawn at random and calculated again from other starts, with twice the search. Of 63 main-group ones, 59 kept their ionisation energies and adiabatic affinity within 0.05 eV (about 0.5% of an ionisation energy), and in 1 a value changed by over 0.2 eV or only one search found the ion. Of 57 with a transition metal, 54 kept their ionisation energies and adiabatic affinity within 0.05 eV (about 0.5% of an ionisation energy), and in none a value changed by over 0.2 eV or only one search found the ion.", "check_in_a_second_code": "Psi4 1.11 repeated ωB97M-V's single points for 56 small molecules drawn at random, from its own first guess and with no search for the electronic state. Of 99 adiabatic ionisation energies and affinities, 88 agree within 0.02 eV (about 0.2% of an ionisation energy, or 1% of an affinity), and 9 differ by over 0.1 eV. In 8 of those Psi4's total energies are the higher, as they would be if it stopped in a higher state. The median difference is 0.3 meV. ", "doubts": ["Some of these results are doubtful; see the notes after them."], "ionisation": {"vertical_ionisation_energy": {"eV": {"ωB97M-V": 10.17, "PBE0-D3(BJ)": 9.57, "r²SCAN-D4": 9.14, "B2GP-PLYP-D3(BJ)": 9.94}, "agreement": "They agree on its sign, and span 1.03 eV (10% of ωB97M-V's).", "of_which_eV": {"spin–orbit": 0.0}}, "adiabatic_ionisation_energy": {"eV": {"ωB97M-V": 9.58, "PBE0-D3(BJ)": 9.4, "r²SCAN-D4": 9.24, "B2GP-PLYP-D3(BJ)": 9.65}, "agreement": "They agree on its sign, and span 0.41 eV (4% of ωB97M-V's).", "of_which_eV": {"zero-point": -0.07, "spin–orbit": 0.02}}, "the_ion's_relaxation_from_the_neutral's_structure_in_ωB97M-V_eV": -0.55, "the_orbital_that_is_emptied_in_ωB97M-V": {"percent_on": {"O 2p": 78, "H 1s": 14, "C 2p": 6}, "rms_radius_Å": 2.5, "without_that_electron_it_is_a": "doublet"}}, "attachment": {"adiabatic_electron_affinity": {"eV": {"ωB97M-V": -0.28, "PBE0-D3(BJ)": -0.26, "r²SCAN-D4": -0.18, "B2GP-PLYP-D3(BJ)": -0.35}, "agreement": "They agree on its sign, and span 0.17 eV (61% of ωB97M-V's).", "of_which_eV": {"zero-point": 0.05, "spin–orbit": -0.06}}, "anion's_vertical_detachment_energy": {"eV": {"ωB97M-V": 1.65, "PBE0-D3(BJ)": 1.7, "r²SCAN-D4": 1.76, "B2GP-PLYP-D3(BJ)": 1.6}, "agreement": "They agree on its sign, and span 0.16 eV (10% of ωB97M-V's).", "of_which_eV": {"spin–orbit": 0.0}}, "the_extra_electron's_orbital_in_the_relaxed_anion_in_ωB97M-V": {"percent_on": {"Hf 5d": 57, "Hf 6s": 34}, "rms_radius_Å": 1.9, "without_that_electron_it_is_a": "singlet"}, "notes": ["At the neutral's structure, HfCl(OMe)3⁻ isn't bound in these calculations, so no vertical affinity is given.", "In ωB97M-V the anion lies above the neutral and a free electron, so it's at best metastable.", "With its dipole of 3.5 D in ωB97M-V, the neutral may hold an electron very weakly at its own structure, farther out than these bases reach."]}, "breaking": {"a_threshold_is": "The least energy that an electron has to bring, for two parts at rest in their lowest forms. An ion can appear later than that, since no barrier or rate of breaking is calculated, and attachment happens only at the molecule's resonances, which aren't calculated either. A negative threshold means that the step gives out energy. To break a bond into neutrals or an ion pair, an electron usually has to excite the molecule first, which can take several eV more than the energy given. Only the breaks that are listed were calculated, and another, such as one within a ligand or the loss of H2 or HX, may need less.", "breaks": [{"parts": [{"species": "Hf(OMe)3", "name": "trimethoxohafnium", "spins": {"Hf(OMe)3": "doublet", "Hf(OMe)3⁺": "singlet", "Hf(OMe)3⁻": "singlet"}, "in_ωB97M-V_eV": {"adiabatic ionisation energy": 5.93, "adiabatic electron affinity": 0.34}}, {"species": "Cl", "name": "chlorine atom", "spins": {"Cl": "doublet", "Cl⁺": "triplet", "Cl⁻": "singlet"}, "in_ωB97M-V_eV": {"adiabatic ionisation energy": 12.99, "adiabatic electron affinity": 3.59}}], "thresholds": [{"bond dissociation energy at 0 K": "HfCl(OMe)3 → Hf(OMe)3 + Cl", "eV": {"ωB97M-V": 5.45, "PBE0-D3(BJ)": 5.34, "r²SCAN-D4": 5.38, "B2GP-PLYP-D3(BJ)": 5.44}, "agreement": "They agree on its sign, and span 0.11 eV (2% of ωB97M-V's).", "of_which_eV": {"zero-point": -0.05, "spin–orbit": 0.0}}, {"dissociative ionisation": "e⁻ + HfCl(OMe)3 → Hf(OMe)3⁺ + Cl + 2 e⁻", "eV": {"ωB97M-V": 11.38, "PBE0-D3(BJ)": 11.31, "r²SCAN-D4": 11.37, "B2GP-PLYP-D3(BJ)": 11.34}, "agreement": "They agree on its sign, and span 0.07 eV (1% of ωB97M-V's).", "of_which_eV": {"zero-point": 0.01, "spin–orbit": -0.04}, "dissociation_energy_of_HfCl(OMe)3⁺_into_these_in_ωB97M-V_eV": 1.81}, {"dissociative ionisation": "e⁻ + HfCl(OMe)3 → Hf(OMe)3 + Cl⁺ + 2 e⁻", "eV": {"ωB97M-V": 18.43, "PBE0-D3(BJ)": 18.31, "r²SCAN-D4": 18.41, "B2GP-PLYP-D3(BJ)": 18.32}, "agreement": "They agree on its sign, and span 0.12 eV (1% of ωB97M-V's).", "of_which_eV": {"zero-point": -0.05, "spin–orbit": 0.03}, "dissociation_energy_of_HfCl(OMe)3⁺_into_these_in_ωB97M-V_eV": 8.86}, {"dissociative attachment": "e⁻ + HfCl(OMe)3 → Hf(OMe)3⁻ + Cl", "eV": {"ωB97M-V": 5.11, "PBE0-D3(BJ)": 5.05, "r²SCAN-D4": 5.16, "B2GP-PLYP-D3(BJ)": 5.07}, "agreement": "They agree on its sign, and span 0.11 eV (2% of ωB97M-V's).", "of_which_eV": {"zero-point": -0.11, "spin–orbit": 0.01}, "dissociation_energy_of_HfCl(OMe)3⁻_into_these_in_ωB97M-V_eV": 4.83}, {"dissociative attachment": "e⁻ + HfCl(OMe)3 → Hf(OMe)3 + Cl⁻", "eV": {"ωB97M-V": 1.86, "PBE0-D3(BJ)": 1.82, "r²SCAN-D4": 1.81, "B2GP-PLYP-D3(BJ)": 1.93}, "agreement": "They agree on its sign, and span 0.12 eV (6% of ωB97M-V's).", "of_which_eV": {"zero-point": -0.05, "spin–orbit": 0.04}, "dissociation_energy_of_HfCl(OMe)3⁻_into_these_in_ωB97M-V_eV": 1.58}, {"ion pair": "e⁻ + HfCl(OMe)3 → Hf(OMe)3⁺ + Cl⁻ + e⁻", "eV": {"ωB97M-V": 7.8, "PBE0-D3(BJ)": 7.79, "r²SCAN-D4": 7.8, "B2GP-PLYP-D3(BJ)": 7.83}, "agreement": "They agree on its sign, and span 0.04 eV (1% of ωB97M-V's).", "of_which_eV": {"zero-point": 0.01, "spin–orbit": 0.0}}]}, {"parts": [{"species": "HfCl(OMe)2", "name": "chlorodimethoxohafnium", "spins": {"HfCl(OMe)2": "doublet", "HfCl(OMe)2⁺": "singlet", "HfCl(OMe)2⁻": "singlet"}, "in_ωB97M-V_eV": {"adiabatic ionisation energy": 6.5, "adiabatic electron affinity": 0.62}}, {"species": "OCH3", "name": "methoxy radical", "spins": {"OCH3": "doublet", "OCH3⁺": "singlet", "OCH3⁻": "singlet"}, "in_ωB97M-V_eV": {"adiabatic ionisation energy, to OCH3⁺ (rearranged)": 7.17, "adiabatic electron affinity": 1.46}, "notes": ["OCH3⁺ has 1 stretched or broken C–H bond (1.89 Å) and 1 new O–H contact at a bonding distance (0.98 Å).", "In the search's def2-SVP, the lowest form with the neutral's bonds is a triplet 3.5 eV higher, which may not be a minimum."]}], "thresholds": [{"bond dissociation energy at 0 K": "HfCl(OMe)3 → HfCl(OMe)2 + OCH3", "eV": {"ωB97M-V": 5.15, "PBE0-D3(BJ)": 4.96, "r²SCAN-D4": 4.94, "B2GP-PLYP-D3(BJ)": 5.24}, "agreement": "They agree on its sign, and span 0.30 eV (6% of ωB97M-V's).", "of_which_eV": {"zero-point": -0.14, "spin–orbit": 0.05}}, {"dissociative ionisation": "e⁻ + HfCl(OMe)3 → HfCl(OMe)2⁺ + OCH3 + 2 e⁻", "eV": {"ωB97M-V": 11.64, "PBE0-D3(BJ)": 11.47, "r²SCAN-D4": 11.47, "B2GP-PLYP-D3(BJ)": 11.7}, "agreement": "They agree on its sign, and span 0.23 eV (2% of ωB97M-V's).", "of_which_eV": {"zero-point": -0.1, "spin–orbit": 0.02}, "dissociation_energy_of_HfCl(OMe)3⁺_into_these_in_ωB97M-V_eV": 2.07}, {"dissociative ionisation": "e⁻ + HfCl(OMe)3 → HfCl(OMe)2 + OCH3⁺ (rearranged) + 2 e⁻", "eV": {"ωB97M-V": 12.32, "PBE0-D3(BJ)": 12.32, "r²SCAN-D4": 12.38, "B2GP-PLYP-D3(BJ)": 12.41}, "agreement": "They agree on its sign, and span 0.09 eV (1% of ωB97M-V's).", "of_which_eV": {"zero-point": -0.03, "spin–orbit": 0.05}, "dissociation_energy_of_HfCl(OMe)3⁺_into_these_in_ωB97M-V_eV": 2.75}, {"dissociative attachment": "e⁻ + HfCl(OMe)3 → HfCl(OMe)2⁻ + OCH3", "eV": {"ωB97M-V": 4.53, "PBE0-D3(BJ)": 4.42, "r²SCAN-D4": 4.48, "B2GP-PLYP-D3(BJ)": 4.6}, "agreement": "They agree on its sign, and span 0.18 eV (4% of ωB97M-V's).", "of_which_eV": {"zero-point": -0.18, "spin–orbit": 0.05}, "dissociation_energy_of_HfCl(OMe)3⁻_into_these_in_ωB97M-V_eV": 4.25}, {"dissociative attachment": "e⁻ + HfCl(OMe)3 → HfCl(OMe)2 + OCH3⁻", "eV": {"ωB97M-V": 3.68, "PBE0-D3(BJ)": 3.58, "r²SCAN-D4": 3.55, "B2GP-PLYP-D3(BJ)": 3.74}, "agreement": "They agree on its sign, and span 0.19 eV (5% of ωB97M-V's).", "of_which_eV": {"zero-point": -0.17, "spin–orbit": 0.05}, "dissociation_energy_of_HfCl(OMe)3⁻_into_these_in_ωB97M-V_eV": 3.4}, {"ion pair": "e⁻ + HfCl(OMe)3 → HfCl(OMe)2⁺ + OCH3⁻ + e⁻", "eV": {"ωB97M-V": 10.18, "PBE0-D3(BJ)": 10.09, "r²SCAN-D4": 10.08, "B2GP-PLYP-D3(BJ)": 10.2}, "agreement": "They agree on its sign, and span 0.12 eV (1% of ωB97M-V's).", "of_which_eV": {"zero-point": -0.13, "spin–orbit": 0.02}}]}], "notes": ["In ωB97M-V the lowest dissociative ionisation here is e⁻ + HfCl(OMe)3 → Hf(OMe)3⁺ + Cl + 2 e⁻, at 11.38 eV. It's the lowest in the other methods too.", "In ωB97M-V the lowest dissociative attachment here is e⁻ + HfCl(OMe)3 → Hf(OMe)3 + Cl⁻, at 1.86 eV. It's the lowest in the other methods too."]}, "structures": [{"species": "HfCl(OMe)3", "spin": "singlet", "in_ωB97X-D3(BJ)": {"parts": [{"part": "Hf", "count": 1, "Hirshfeld_charge_e": 0.82}, {"part": "Cl", "count": 1, "distances_Å": {"Hf–Cl": 2.384}, "Hirshfeld_charge_e": -0.26}, {"part": "OMe", "count": 3, "distances_Å": {"Hf–O": 1.914}, "Hirshfeld_charge_e": -0.19}], "angles_degrees": {"Cl–Hf–O": [109], "O–Hf–O": [110]}, "zero_point_energy_eV": 3.43, "atoms_Å": "Hf 0.000 0.000 0.000; Cl -2.017 1.271 -0.058; C 2.551 1.805 -1.089; O 1.444 1.085 -0.633; H 2.248 2.822 -1.393; H 3.010 1.304 -1.959; H 3.313 1.892 -0.295; C -0.248 -2.674 -1.933; O -0.196 -1.536 -1.125; H -0.110 -3.587 -1.329; H -1.225 -2.738 -2.442; H 0.543 -2.642 -2.702; C 0.672 -0.986 3.087; O 0.342 -0.550 1.801; H -0.079 -0.633 3.815; H 1.659 -0.597 3.389; H 0.704 -2.088 3.128"}}, {"species": "HfCl(OMe)3⁺", "spin": "doublet", "⟨S²⟩_in_ωB97M-V": 0.75, "starts_relaxed": {"by the learned potential": 32, "by DFT": 3}, "in_ωB97X-D3(BJ)": {"parts": [{"part": "Hf", "count": 1, "Hirshfeld_charge_e": 0.93, "Hirshfeld_spin": 0.01}, {"part": "Cl", "count": 1, "distances_Å": {"Hf–Cl": 2.33}, "Hirshfeld_charge_e": -0.16, "Hirshfeld_spin": 0.0}, {"part": "OMe", "count": 1, "distances_Å": {"Hf–O": 2.194}, "Hirshfeld_charge_e": 0.38, "Hirshfeld_spin": 0.96}, {"part": "OMe", "count": 2, "distances_Å": {"Hf–O": 1.874}, "Hirshfeld_charge_e": -0.07, "Hirshfeld_spin": 0.02}], "angles_degrees": {"Cl–Hf–O": [101, 114], "O–Hf–O": [105, 116]}, "zero_point_energy_eV": 3.362, "atoms_Å": "Hf 0.000 0.000 0.000; Cl -0.941 1.897 -0.971; C -2.600 -1.572 -1.299; O -1.443 -1.547 -0.579; H -2.930 -0.594 -1.679; H -2.458 -2.330 -2.112; H -3.370 -2.093 -0.677; C 2.939 -0.819 -1.219; O 1.617 -0.532 -0.784; H 3.611 -0.873 -0.350; H 2.942 -1.784 -1.745; H 3.278 -0.027 -1.902; C 0.135 0.102 3.281; O -0.035 0.009 1.873; H -0.159 1.107 3.617; H 1.187 -0.085 3.541; H -0.503 -0.649 3.770"}}, {"species": "HfCl(OMe)3⁻", "spin": "doublet", "⟨S²⟩_in_ωB97M-V": 0.75, "starts_relaxed": {"by the learned potential": 32, "by DFT": 3}, "in_ωB97X-D3(BJ)": {"parts": [{"part": "Hf", "count": 1, "Hirshfeld_charge_e": 0.48, "Hirshfeld_spin": 0.88}, {"part": "Cl", "count": 1, "distances_Å": {"Hf–Cl": 2.53}, "Hirshfeld_charge_e": -0.39, "Hirshfeld_spin": 0.03}, {"part": "OMe", "count": 2, "distances_Å": {"Hf–O": 1.993}, "Hirshfeld_charge_e": -0.37, "Hirshfeld_spin": 0.03}, {"part": "OMe", "count": 1, "distances_Å": {"Hf–O": 2.004}, "Hirshfeld_charge_e": -0.37, "Hirshfeld_spin": 0.03}], "angles_degrees": {"Cl–Hf–O": [87, 88, 164], "O–Hf–O": [93, 98, 158]}, "zero_point_energy_eV": 3.379, "atoms_Å": "Hf 0.000 0.000 0.000; Cl 0.377 2.036 -1.453; C 2.800 -0.596 -1.520; O 1.619 -0.812 -0.832; H 3.674 -0.575 -0.836; H 2.986 -1.403 -2.259; H 2.783 0.367 -2.069; C -1.819 -1.993 1.628; O -0.749 -1.663 0.809; H -2.240 -1.102 2.137; H -1.512 -2.716 2.413; H -2.641 -2.468 1.052; C -1.308 2.490 1.606; O -1.065 1.185 1.215; H -2.383 2.646 1.835; H -1.023 3.214 0.817; H -0.739 2.755 2.523"}}], "notes_on_the_results": {"doubts": ["In r²SCAN-D4 the adiabatic ionisation energy is above the vertical one, by up to 0.14 eV in electronic energy, which a method's own lowest structures and states couldn't give. These are single points on ωB97X-D3(BJ)'s, so at least one of the two values is poor there."]}, "run_times": ["ωB97X-D3(BJ) relaxations of a neutral species, with its vibrations, and its single points in four functionals and with spin–orbit coupling, and its ions at that structure, its Hartree–Fock orbitals and its dipole in small fields, in PySCF, 3 runs (12 to 17 atoms): 1,068 to 1,525 s each on 8 vCPUs (AMD EPYC, Intel Xeon).", "search over the ions' shapes, conformers and spins, with the learned potential OrbMol-v2, 4 runs (5 to 17 atoms): 34 to 99 s each on 4 vCPUs (AMD EPYC, Intel Xeon).", "ωB97X-D3(BJ) relaxations of a cation, with its vibrations, and its single points in four functionals and with spin–orbit coupling, in PySCF, 3 runs (12 to 17 atoms): 555 to 1,778 s each on 8 vCPUs (AMD EPYC).", "ωB97X-D3(BJ) relaxations of an anion, with its vibrations, and its single points in four functionals and with spin–orbit coupling, in PySCF, 3 runs (12 to 17 atoms): 1,238 to 2,688 s each on 8 vCPUs (AMD EPYC).", "ωB97X-D3(BJ) relaxations of a neutral species, with its vibrations, and its single points in four functionals and with spin–orbit coupling, and its ions at that structure, its Hartree–Fock orbitals and its dipole in small fields, in PySCF, 2 runs (1 to 5 atoms): 20 to 64 s each on 4 vCPUs (AMD EPYC).", "ωB97X-D3(BJ) relaxations of a cation, with its vibrations, and its single points in four functionals and with spin–orbit coupling, in PySCF, 2 runs (1 to 5 atoms): 14 to 71 s each on 4 vCPUs (AMD EPYC).", "ωB97X-D3(BJ) relaxations of an anion, with its vibrations, and its single points in four functionals and with spin–orbit coupling, in PySCF, 2 runs (1 to 5 atoms): 13 to 70 s each on 4 vCPUs (AMD EPYC)."]}